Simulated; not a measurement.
{"formula": "Sm5Ga3", "space_group": "I4/mcm", "property": "plasma frequency and Fermi velocity", "method": {"name": "r²SCAN", "program": "Our DFT code and BoltzTraP2 26.3.1", "known_error": "In our tests on 28 metals, its plasma frequencies missed the measured ones by 13% in the median and were mostly too high, most of all in the magnets Fe and FeSn, at 1.7 and 2.6 times the measured."}, "notes": ["BoltzTraP2 interpolated the bands from 851 irreducible k-points. The sums over the Fermi surface are at 300 K, without spin–orbit coupling. The plasma frequency is Drude's, unscreened. All electrons are taken to have one mean free path λ, which isn't calculated. Correlations that make electrons heavier are left out.", "These are the figures of the magnetic order that is given, and can change much with that order.", "The remaining notes are on the crystal's structure and ground state.", "Sm is calculated as trivalent, with its 4f electrons held in the core, so their moment and levels are left out. Its PAW file is pslibrary's, regenerated with an added f projector that was set by agreement with VASP."], "caution": "The crystal's structure or ground state is in some doubt; see the notes after the results.", "values": {"plasma_frequency_eV": 1.71, "rms_fermi_velocity_1e5_m_per_s": 1.84, "resistivity_times_mean_free_path_1e-16_ohm_m2": 35.6, "lowest_plasma_frequency_eV": 1.13, "highest_plasma_frequency_eV": 1.93, "resistivity_times_mean_free_path_along_best_axis_1e-16_ohm_m2": 28.5, "resistivity_times_mean_free_path_along_worst_axis_1e-16_ohm_m2": 70.8, "spin_polarisation_of_current_percent": -12}, "structure": {"cell": {"a": 7.767, "c": 14.418}, "sites": [["Sm", "4c", 0, 0, 0], ["Sm", "16l", 0.1732, 0.6732, 0.1479], ["Ga", "4a", 0, 0, 0.25], ["Ga", "8h", 0.3821, 0.8821, 0]], "relaxed_in": "r²SCAN", "starting_structure": "a calculated one from the Materials Project"}, "ground_state": {"method": "r²SCAN", "program": "our DFT code", "energy_above_hull_meV_per_atom": 12, "magnetic_order_without_4f_moments": "ferromagnetic", "kind_of_order_is_decided_in_this_method": false}, "notes_on_the_results": {"notes": ["The plasma frequency is 1.93 eV in the ab plane and 1.13 along c, with a root mean square of 1.71.", "The resistivity times λ is 28.5 × 10⁻¹⁶ Ω m² in the ab plane and 70.8 along c, with a harmonic mean of 35.6.", "The mean plasma frequency is 1.13 eV for the majority spin and 1.28 eV for the minority spin, which add in squares. In these sums the two spins have 0.47 and 0.42 states per eV and atom, with root-mean-square velocities of 1.68 and 2.01 × 10⁵ m/s. With one relaxation time, the current's spin polarisation is 12%, in favour of the minority spin.", "The remaining notes are on the crystal's structure and ground state.", "Another structure of this formula, a measured one (COD 2015028) in space group P4/ncc, lies 10 meV per atom below the crystal.", "The magnetic order is undecided, since the lowest states are too close to rank with confidence. DFT often gives a metal weak moments, outside its 4f shells, that the real one lacks, so this one's may not be real. In the real crystal, ordered 4f spins can induce such weak moments, and set their order."]}, "run_times": {"this_property": ["Our DFT code, r²SCAN single point with band energies, 10 runs (16 atoms, 200 k-points, spin-polarised): from 44 s (bands at 27 k-points) to 2.7 min (bands at 320 k-points) on 16 vCPUs (AMD EPYC), summing to 18 min.", "BoltzTraP2, band interpolation and Boltzmann transport, 5 runs (16 atoms, 23 bands): from 4 s (27 irreducible k-points) to 12 s (851 irreducible k-points) on 4 vCPUs (AMD EPYC), summing to 31 s.", "Together these used 4.8 vCPU-hours."]}}